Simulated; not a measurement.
{"material": "CrSi on AlN(0001)", "family": "contacts to nitride semiconductors", "design": {"semiconductor": "AlN", "face": "(0001)", "contact": "CrSi"}, "name": "CrSi on AlN(0001)", "semiconductor": "AlN", "semiconductor_face": "(0001)", "contact": "CrSi", "contact_structure": "FeSi type", "contact_space_group": "P2_13", "spin": "collinear, started from parallel moments", "terminating_element": null, "segregated_element": null, "method": "Periodic cells of alternating semiconductor and contact, each with two interfaces and its own orientation of the contact, which takes the strain. The learned potential PET-MAD chose each cell's endings and arrangement. Our DFT code then relaxed all but the semiconductor's middle in r²SCAN (PAW, 480 eV). A barrier joins r²SCAN's Fermi level to the bulk's HSE06 band edges through the electrostatic potential in that middle, with spin–orbit coupling in the valence edge. It is the named face's, and the interface energy is the mean of that face's and the opposite one's. The interface energy is against the bulk semiconductor and the strained contact, whose strain energy is r²SCAN's, at the chemical potentials given, which are in the middle of any range that is left free, and against the pure element for any added atoms. What any stress in that crystal adds to their difference is taken out. The comparison with measurements doesn't test that strain energy. The interface energy with no reservoir has each cell at the potentials that favour it least, of those that the two crystals allow. A relaxation has settled once its forces are under 0.12 eV/Å and the next step promises under 0.03 eV, or once they are under 0.35 eV/Å and two steps have gained under 0.03 eV.", "check_against_measurements": {"summary": "This method failed its comparison with measurements on such contacts. Against published electron barriers of 13 contacts on GaN and AlN, it was 1.16 eV off (root mean square), though studies of n-type and p-type layers differ by more than that among themselves. Within one study, the difference between two contacts was 1.00 eV off, which is worse than the 0.42 eV of predicting none. AlGaN₂, BN, most compounds and interface energies are unchecked. That comparison came before the search was made to favour stoichiometric faces, and a rerun of most of its cases was still worse than predicting none. The calculated gaps of GaN and AlN are 3.15 and 5.61 eV, against a measured 3.43 (Liu et al., MRS Proceedings) and 6.02 (Physical Review B 82, 075208, 2010). So these values are this method's, and aren't known to be a real contact's.", "properties": {}}, "notes": ["with one cell, the barrier is that of the arrangement found, and another search could give a different one", "on this polar face the barrier is rough, as the potential's slope in the semiconductor's middle is followed in a straight line to the face", "every interface is clean and at 0 K; the search lets the outer 3 to 4 Å of each crystal mix, which for a reactive metal can take up most or all of the contact, as that may be only 11 Å thick", "the search is short and can miss the lowest arrangement, and the barriers have no image lowering or band bending", "the k-mesh is shifted to leave out the zone's centre, so states at a band's very edge aren't sampled; a negative barrier means that the Fermi level lies in the band, and its size is rough", "VASP supplied the band edges' small steps from the k-mesh to the true extrema, and the spin–orbit shift", "in choosing the cells, any more or less N than a stoichiometric face has was priced at whichever end of the semiconductor's range of chemical potentials favours it least", "the search could add or remove outer atoms, so the element that meets the contact needn't be the one that usually ends this face"], "electron_barrier_eV": 2.48, "hole_barrier_eV": 3.13, "hse06_band_gap_eV": 5.61, "interface_energy_J_per_m2": 2.1, "interface_energy_with_no_reservoir_J_per_m2": 2.24, "values_are": "means over the cells", "cells_without_a_result": 0, "barrier_standard_error_eV": 0.27, "barrier_standard_error_is": "from the 0.27 eV by which such a contact's cells usually scatter", "chemical_potentials_against_the_elements_eV": {"Al": -1.63, "N": -1.63, "Cr": -0.29, "Si": -0.29}, "cells": [{"contact_face": "(111)", "contact_strains_percent": [-4.4, -4.4], "area_angstrom2": 33.4, "formula": "Al36Cr17N36Si19", "electron_barrier_eV": 2.48, "hole_barrier_eV": 3.13, "interface_energy_J_per_m2": 2.1, "rough_electron_barrier_at_the_opposite_face_eV": 1.65, "k_mesh": [6, 6, 1], "largest_force_eV_per_angstrom": 0.097, "relaxation_settled": true, "thickest_mixed_layer_angstrom": 0.0, "contact_atoms": 36, "contact_atoms_over_3.6_angstrom_from_the_semiconductors": 24, "structure_from_the_learned_potential": {"lattice_angstrom": [[6.212, 0.0, 0.0], [-3.106, 5.38, 0.0], [-1.35, 0.922, 35.253]], "species": ["Si", "Si", "Si", "Cr", "Cr", "Cr", "Si", "Si", "Cr", "Si", "Si", "N", "N", "N", "N", "Al", "Al", "Al", "Al", "N", "N", "N", "N", "Al", "Al", "Al", "Al", "N", "N", "N", "N", "Al", "Al", "Al", "Al", "N", "N", "N", "N", "Al", "Al", "Al", "Al", "N", "N", "N", "N", "Al", "Al", "Al", "Al", "N", "N", "N", "N", "Al", "Al", "Al", "Al", "N", "N", "N", "N", "Al", "Al", "Al", "Al", "N", "N", "N", "N", "Al", "Al", "Al", "Al", "N", "N", "N", "N", "Al", "Al", "Al", "Al", "Cr", "Si", "Si", "Si", "Cr", "Cr", "Cr", "Si", "Cr", "Si", "Si", "Si", "Cr", "Cr", "Cr", "Si", "Cr", "Si", "Si", "Si", "Cr", "Cr", "Cr", "Si", "Cr"], "cartesian_positions_angstrom": [[-1.698, 3.336, -14.666], [1.959, 2.221, -14.648], [2.254, 4.999, -14.588], [0.497, 3.879, -13.633], [3.775, 1.302, -13.602], [-1.798, 5.36, -13.565], [-0.192, 1.755, -13.142], [1.993, 2.678, -12.195], [2.666, 5.063, -12.179], [-1.796, 3.231, -12.158], [0.008, 5.327, -11.927], [1.617, 2.617, -10.363], [-1.544, 2.777, -10.349], [3.053, 5.354, -10.246], [-0.012, 5.362, -10.171], [-0.004, 1.782, -9.77], [3.158, 1.804, -9.646], [1.559, 4.422, -9.632], [-1.61, 4.516, -9.609], [0.0, 1.804, -7.85], [3.123, 1.796, -7.788], [1.546, 4.46, -7.776], [-1.56, 4.489, -7.757], [6.2, 0.012, -7.172], [1.549, 2.673, -7.163], [-1.539, 2.692, -7.16], [0.001, 5.377, -7.156], [-0.005, 0.005, -5.289], [-1.549, 2.687, -5.283], [3.107, 0.0, -5.281], [1.552, 2.683, -5.285], [1.553, 4.481, -4.67], [3.108, 1.792, -4.667], [-1.555, 4.484, -4.672], [-0.0, 1.792, -4.662], [1.553, 4.483, -2.781], [3.106, 1.793, -2.781], [-1.553, 4.483, -2.781], [0.0, 1.793, -2.781], [0.0, 0.0, -2.193], [-1.553, 2.69, -2.193], [3.106, 0.0, -2.193], [1.553, 2.69, -2.193], [0.0, 0.0, -0.294], [-1.553, 2.69, -0.294], [3.106, 0.0, -0.294], [1.553, 2.69, -0.294], [1.553, 4.483, 0.294], [3.106, 1.793, 0.294], [-1.553, 4.483, 0.294], [0.0, 1.793, 0.294], [1.553, 4.483, 2.193], [3.106, 1.793, 2.193], [-1.553, 4.483, 2.193], [0.0, 1.793, 2.193], [0.0, 0.0, 2.781], [-1.553, 2.69, 2.781], [3.106, 0.0, 2.781], [1.553, 2.69, 2.781], [0.001, 0.001, 4.693], [-1.553, 2.69, 4.684], [3.105, 0.001, 4.693], [1.553, 2.689, 4.693], [1.553, 4.484, 5.261], [3.11, 1.796, 5.26], [-1.553, 4.478, 5.261], [-0.004, 1.796, 5.261], [1.553, 4.484, 7.177], [-1.553, 4.474, 7.18], [-0.008, 1.801, 7.18], [3.116, 1.799, 7.179], [3.102, 0.004, 7.724], [1.554, 2.687, 7.723], [0.004, 0.005, 7.723], [-1.553, 2.691, 7.768], [3.086, 0.008, 9.639], [1.556, 2.673, 9.638], [0.014, 0.015, 9.638], [-1.554, 2.691, 9.76], [1.551, 4.485, 10.178], [-1.559, 4.535, 10.278], [3.062, 1.768, 10.283], [0.044, 1.773, 10.279], [-1.552, 2.694, 12.045], [2.974, 4.233, 12.562], [0.634, 3.369, 12.567], [4.176, 0.459, 12.569], [-0.986, 4.966, 13.335], [0.167, 1.054, 13.347], [2.412, 2.03, 13.343], [-1.533, 2.68, 14.314], [1.561, 4.474, 14.652], [3.091, 0.686, 15.298], [0.977, 2.314, 15.308], [-2.481, 5.039, 15.299], [5.354, 1.272, 16.083], [3.121, 2.789, 16.09], [-0.672, 3.975, 16.097], [1.575, 4.475, 16.988], [1.563, 0.877, 17.308], [0.025, 2.479, 17.925], [-2.159, 4.125, 17.956], [3.721, 1.399, 17.924], [2.274, 3.052, 18.8], [0.014, 4.535, 18.817], [5.513, 0.422, 18.846], [1.58, 0.863, 19.725], [-1.532, 2.636, 19.802]]}, "structure_relaxed_in_r2scan": {"lattice_angstrom": [[6.212, 0.0, 0.0], [-3.106, 5.38, 0.0], [-1.486, 0.913, 35.453]], "species": ["Si", "Si", "Si", "Cr", "Cr", "Cr", "Si", "Si", "Cr", "Si", "Si", "N", "N", "N", "N", "Al", "Al", "Al", "Al", "N", "N", "N", "N", "Al", "Al", "Al", "Al", "N", "N", "N", "N", "Al", "Al", "Al", "Al", "N", "N", "N", "N", "Al", "Al", "Al", "Al", "N", "N", "N", "N", "Al", "Al", "Al", "Al", "N", "N", "N", "N", "Al", "Al", "Al", "Al", "N", "N", "N", "N", "Al", "Al", "Al", "Al", "N", "N", "N", "N", "Al", "Al", "Al", "Al", "N", "N", "N", "N", "Al", "Al", "Al", "Al", "Cr", "Si", "Si", "Si", "Cr", "Cr", "Cr", "Si", "Cr", "Si", "Si", "Si", "Cr", "Cr", "Cr", "Si", "Cr", "Si", "Si", "Si", "Cr", "Cr", "Cr", "Si", "Cr"], "cartesian_positions_angstrom": [[-1.6, 3.367, -14.666], [2.091, 2.276, -14.654], [2.376, 5.04, -14.641], [0.655, 3.915, -13.655], [3.878, 1.333, -13.586], [-1.676, 5.408, -13.602], [-0.096, 1.817, -13.153], [2.042, 2.675, -12.171], [2.717, 5.05, -12.175], [-1.8, 3.222, -12.15], [0.049, 5.333, -11.938], [1.616, 2.616, -10.319], [-1.536, 2.779, -10.31], [3.036, 5.368, -10.174], [-0.012, 5.365, -10.165], [-0.002, 1.788, -9.755], [3.165, 1.803, -9.65], [1.553, 4.421, -9.64], [-1.615, 4.526, -9.622], [-0.001, 1.81, -7.807], [3.124, 1.796, -7.765], [1.536, 4.454, -7.751], [-1.562, 4.494, -7.739], [6.193, 0.011, -7.192], [1.551, 2.673, -7.164], [-1.54, 2.699, -7.166], [-0.001, 5.376, -7.164], [-0.008, 0.006, -5.285], [-1.55, 2.691, -5.271], [3.106, 0.002, -5.269], [1.553, 2.682, -5.269], [1.553, 4.482, -4.682], [3.109, 1.792, -4.676], [-1.559, 4.487, -4.683], [-0.002, 1.791, -4.674], [1.553, 4.483, -2.781], [3.106, 1.793, -2.781], [-1.553, 4.483, -2.781], [0.0, 1.793, -2.781], [0.0, 0.0, -2.193], [-1.553, 2.69, -2.193], [3.106, 0.0, -2.193], [1.553, 2.69, -2.193], [0.0, 0.0, -0.294], [-1.553, 2.69, -0.294], [3.106, 0.0, -0.294], [1.553, 2.69, -0.294], [1.553, 4.483, 0.294], [3.106, 1.793, 0.294], [-1.553, 4.483, 0.294], [0.0, 1.793, 0.294], [1.553, 4.483, 2.193], [3.106, 1.793, 2.193], [-1.553, 4.483, 2.193], [0.0, 1.793, 2.193], [0.0, 0.0, 2.781], [-1.553, 2.69, 2.781], [3.106, 0.0, 2.781], [1.553, 2.69, 2.781], [0.001, 0.001, 4.678], [-1.553, 2.689, 4.669], [3.104, -0.0, 4.678], [1.554, 2.688, 4.678], [1.553, 4.483, 5.268], [3.111, 1.794, 5.27], [-1.554, 4.477, 5.27], [-0.004, 1.796, 5.27], [1.553, 4.482, 7.163], [-1.556, 4.471, 7.166], [-0.007, 1.8, 7.166], [3.116, 1.794, 7.166], [3.101, -0.003, 7.749], [1.557, 2.686, 7.748], [0.001, 0.004, 7.747], [-1.553, 2.688, 7.794], [3.088, -0.009, 9.632], [1.568, 2.676, 9.632], [0.005, 0.018, 9.63], [-1.552, 2.688, 9.73], [1.555, 4.482, 10.256], [-1.564, 4.529, 10.286], [3.071, 1.757, 10.284], [0.049, 1.778, 10.284], [-1.553, 2.682, 11.951], [3.009, 4.21, 12.589], [0.589, 3.335, 12.614], [4.167, 0.489, 12.589], [-0.962, 4.928, 13.463], [0.096, 1.046, 13.468], [2.432, 2.071, 13.462], [-1.547, 2.684, 14.298], [1.56, 4.48, 14.651], [3.089, 0.66, 15.412], [0.993, 2.33, 15.4], [-2.514, 5.06, 15.416], [5.341, 1.332, 16.184], [3.149, 2.779, 16.183], [-0.707, 3.939, 16.19], [1.56, 4.482, 17.071], [1.55, 0.893, 17.43], [0.007, 2.492, 18.065], [-2.161, 4.125, 18.057], [3.721, 1.428, 18.045], [2.267, 3.082, 18.952], [-0.004, 4.565, 18.965], [5.502, 0.412, 18.978], [1.549, 0.89, 19.905], [-1.544, 2.679, 19.992]]}}], "notes_on_the_results": {"notes": ["the search could add or remove atoms at the chemical potentials given, as if from a reservoir, and the interface energy includes what that gained; had the two crystals been their only source, with pure elements left over, the same cells would give 2.24 J/m², or less if those elements reacted in turn", "the learned potential has no spin; in r²SCAN the moments were started parallel, and some may have turned over; no other start was tried, though another order may lie lower, and the real crystal may be antiferromagnetic or nonmagnetic"]}, "run_times": ["structure search with the learned potential PET-MAD (108 atoms): 594 s on 16 vCPUs (AMD EPYC).", "r²SCAN relaxation in our DFT code (108 atoms): 3,632 s on 16 vCPUs (AMD EPYC).", "r²SCAN single point in our DFT code (108 atoms): 1,084 s on 16 vCPUs (AMD EPYC).", "r²SCAN relaxation of the bulk contact, strained and unstrained, in our DFT code (8 atoms): 148 s on 4 vCPUs (AMD EPYC)."]}